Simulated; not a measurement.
{"formula": "K2AgBr4", "space_group": "P4/mmm", "property": "electric field gradients and quadrupole couplings", "method": {"name": "r²SCAN+rVV10", "program": "dft", "known_error": "In our tests on 74 crystals, none a known magnet or with a U, 83 quadrupole couplings lay typically 10% from the measured ones, but small ones can be far off, and in four salts with nearly degenerate d orbitals Fe's Mössbauer splittings were mostly 1.6 to 3 times too large."}, "notes": ["The gradients are for atoms at rest. Vzz is the tensor's principal value of largest size. A coupling is the size of eQVzz/h, for the isotope's tabulated quadrupole moment Q (Stone, IAEA, INDC(NDS)-0833, 2021).", "The gradients are those of the magnetic state, whose order, uneven filling of the orbitals or slight distortion can give a site a gradient or an asymmetry that the structure's symmetry forbids. Where it makes a site's atoms differ, the largest is given. An NQR line leaves out the hyperfine field of that order, which would split it.", "The remaining notes are on the crystal's structure and ground state.", "r²SCAN+rVV10 can choose the wrong magnetic order, or give one to a crystal that really has none."], "caution": "The crystal's structure or ground state is in some doubt; see the notes after the results.", "values": {"sites": {"K": {"Vzz_1e21_V_per_m2": 0.22, "asymmetry": 0.68, "isotope": "39K", "quadrupole_coupling_size_MHz": 0.315, "highest_NQR_line_MHz": 0.169}, "Ag": {"Vzz_1e21_V_per_m2": 7.26, "asymmetry": 0.0}, "Br": {"Vzz_1e21_V_per_m2": 31.3, "asymmetry": 0.1, "Vzz_axis": "at right angles to c (towards a neighbouring Ag)", "isotope": "79Br", "quadrupole_coupling_size_MHz": 234, "highest_NQR_line_MHz": 117}}}, "structure": {"cell": {"a": 7.431, "c": 4.167}, "sites": [["K", "2e", 0, 0.5, 0.5], ["Ag", "1a", 0, 0, 0], ["Br", "4j", 0.2458, 0.2458, 0]], "relaxed_in": "r²SCAN+rVV10", "starting_structure": "a calculated one, made by putting other elements into a structure from the Materials Project or the Crystallography Open Database and relaxing it with the learned potential PET-OMat"}, "ground_state": {"method": "r²SCAN+rVV10", "program": "dft", "energy_above_hull_meV_per_atom": 33, "magnetic_order": "antiferromagnetic"}, "notes_on_the_results": {"notes": ["Among the atoms of Br, Vzz lies along 2 different directions.", "By Löwdin's projections, Br's p orbital along the axis of Vzz holds 1.68 electrons, and the two across it 1.94 each on average. These counts move charge from anions to cations, so they compare only between sites with like neighbours, and to about 0.03 electron. In our tests such counts followed large changes of a gradient, but not always those of about 10%.", "The remaining notes are on the crystal's structure and ground state.", "In r²SCAN+rVV10, a gap as narrow as this crystal's is often half the real one, or less."]}, "run_times": {"this_property": ["r²SCAN+rVV10 single point with electric field gradients (14 atoms, 96 k-points, spin-polarised): 13 s on 16 vCPUs (AMD EPYC).", "r²SCAN+rVV10 single point (14 atoms, 96 k-points, spin-polarised): 19 s on 16 vCPUs (AMD EPYC).", "Together these used 8.5 vCPU-minutes."]}}